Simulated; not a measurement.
{"property": "formation energy and charge levels of a defect in a 2D semiconductor or insulator", "host": "monolayer h-BN (honeycomb)", "formula": "BN", "defect": "In on a site of B beside a vacancy on a site of N", "symbol": "In_B–v_N", "series": ["Atoms on a site of B, beside a vacancy on a site of N, in monolayer h-BN, with what is put in changing", "Monolayers with In on the site of a cation beside a vacancy on the site of an anion, with the host changing"], "method": "Plane-wave PAW DFT in our DFT code, on a free-standing monolayer that repeats only in its plane, with no symmetry and no vibrations. r²SCAN+rVV10 made 60 rough relaxations in a cell of 50 sites at one k-point, from different sites, remade bonds, random moves and net spins, and from the lowest neutral shapes among 120 relaxations in the learned potential PET-MAD and in another. r²SCAN+rVV10 relaxed the lowest few at each charge in the main cell of 162 sites at Γ, and HSE06, which has no dispersion here, relaxed the lowest few of those, and each charge's shape at the next. r²SCAN+rVV10 also tried HSE06's lowest. rev-vdW-DF2 relaxed only r²SCAN+rVV10's lowest, or failing that HSE06's. Each of these three functionals has its own lattice, which is held. Forces were brought under 0.025 eV/Å. The charges from −2 to +2 were tried. The screened hybrid is a single point on HSE06's structure. It is r²SCAN with a share of exact exchange that follows the sheet's calculated screening, from 18% at short range to 100% at long range. Spin–orbit coupling is only in the values that name it, which are single points with any moment along the normal. Each listed charge's lowest state in the main cell was tested by our DFT code's search for lower electronic states. A charged cell is corrected to a lone defect by our own form of the dielectric-slab correction (after Komsa and others, Phys. Rev. X 4, 031044), with r²SCAN+rVV10's static polarisabilities and the far atoms' potentials.", "lab_check_and_known_error": "This kind missed its lab check for levels, sites and ionisation energies, and passed it for the type of doping. The levels were measured by tunnelling in Mo and W dichalcogenides on substrates, while these sheets are free, and are themselves uncertain by 0.1 to 0.35 eV. With spin–orbit shifts added, HSE06's one-electron levels missed 21 measured depths by 0.30 eV on average (14% of the gap, against a mark of 10%), mostly by being shallower, and ordered 87% of clearly different pairs rightly. Its charge transition levels missed 12 by 0.29 eV (15%), the screened hybrid's by 0.27 (14%), and both ordered only 55% rightly. HSE06 had the measured type of doping in 24 of 26 cases, and the site, shape or spin in 10 of 14, some of them measured on thicker crystals, and two hosts' ionisation energies missed by 3% on average. Before doubtful measurements were set aside those were 25 of 29, 10 of 15 and, for three hosts, 6%. No formation energy was checked against a measurement. In r²SCAN+rVV10, and mostly in Mo and W dichalcogenides, a cell about twice as large moved formation energies and levels by 0.02 eV on average (under 1% of the mean energy or gap), though a shallow carrier's can move by 0.2. In that functional VASP repeated 49 formation energies to 0.02 eV on average (0.7% of their mean size), and 99 levels to under 0.01 eV (0.3% of the gap). In 59 cases from across this kind, a search with three times the starts found an HSE06 state that was over 0.1 eV lower (4% of a typical gap) at 10 of 195 charges, by up to 0.85 eV, though at none in a Mo or W dichalcogenide.", "definitions": "A defect counts as named while its guests stay near their sites and no other atom leaves its own by most of a bond. Other defects of the same atoms, such as swaps, weren't searched in full. Charge transition levels are thermodynamic, between the lowest shapes and spins found at each charge, and include the weakly screened energy of charging a sheet in vacuum. Of the band gaps, only the screened hybrid's and G₀W₀'s have that energy too, so a level just beyond another method's edge (a negative depth) can be inside a free sheet's gap. The screened hybrid's depths can be a few tenths of an eV too large, as its gap is mostly wider than G₀W₀'s and lacks spin–orbit coupling. A substrate or a dielectric would narrow the gap, and make donors and acceptors shallower. A carrier spreads over the cell if its mean weight on the outer half of the atoms is over 60% of that on all. A charge that is only such a carrier isn't counted, and a method that doesn't hold a charge has no value for its levels. A defect that is positive at mid-gap acts as a donor, and one that is negative as an acceptor, while a neutral one may still be a deep trap. There two charges are given where a level lies within 0.1 eV, and a neutral defect's spread carrier counts as given up. The screening length is 2π times the in-plane polarisability. One-electron levels are Kohn–Sham eigenvalues above that method's valence band, aligned by the far atoms with no charge correction. They're among the ten bands on either side of the last filled one, less those that spread over the cell. Without spin or spin–orbit coupling each holds two electrons. HSE06's solid reservoirs have r²SCAN+rVV10's cells, which are scaled to its own minimum unless they hold layers, chains or molecules. In a limit that is rich in one of the host's elements, the monolayer sets the other's, and no further compound is considered. A method in which the monolayer is unstable against its elements has no such limits. Heights count from the bent sheet, and nearest atoms are in Å from the defect's middle, with z along the normal. Moments are Hirshfeld's. A small v is a vacancy.", "notes": ["The bottom of this sheet's conduction band is a weakly bound state near the vacuum level, so depths from it are less sure.", "In_B–v_N(+1) bends or strains the whole cell, so its energy depends on the cell's size.", "In_B–v_N(-1) bends or strains the whole cell, so its energy depends on the cell's size.", "At the charge +2, r²SCAN+rVV10 didn't hold a further hole at the defect.", "At the charge -2, HSE06 didn't hold a further electron at the defect."], "host_values": {"lattice_constants_Å": {"HSE06": [2.495], "r²SCAN+rVV10": [2.499], "rev-vdW-DF2": [2.509]}, "bonds_in_HSE06_Å": {"B–N": [1.44]}, "band_gap_eV": {"HSE06": 5.67, "screened hybrid": 7.72, "r²SCAN+rVV10": 5.21, "rev-vdW-DF2": 4.36, "r²SCAN+rVV10 with spin–orbit coupling": 5.21, "G₀W₀ from r²SCAN, on HSE06's structure": 7.34}, "valence_band_from_the_vacuum_eV": {"HSE06": -6.57, "screened hybrid": -7.85, "r²SCAN+rVV10": -6.04, "rev-vdW-DF2": -5.97, "r²SCAN+rVV10 with spin–orbit coupling": -6.04}, "static_screening_length_in_r²SCAN+rVV10_Å": 8.6, "formation_energy_eV_per_formula_unit": {"HSE06": -2.67, "r²SCAN+rVV10": -2.69, "rev-vdW-DF2": -2.55}}, "formation_energy_when_neutral_eV": {"caution": "Some of these results are doubtful; see the notes after them.", "from solid In (I4/mmm), α-B and N₂ gas": {"HSE06": 9.79, "r²SCAN+rVV10": 9.62, "rev-vdW-DF2": 9.42}, "on the two limits": "They are lower bounds, since a guest's own compounds with the host's elements may form first, which can raise them by several eV.", "B-rich, with In from solid In (I4/mmm)": {"HSE06": 7.12, "r²SCAN+rVV10": 6.93, "rev-vdW-DF2": 6.87}, "N-rich, with In from solid In (I4/mmm)": {"HSE06": 7.12, "r²SCAN+rVV10": 6.93, "rev-vdW-DF2": 6.87}, "notes_on_the_results": {"caution": ["The defect bends or strains the whole cell, so its energies depend on the cell's size, and a substrate would change them."]}}, "energy_to_part_it_into_its_two_neutral_defects_eV": {"HSE06": 5.08, "r²SCAN+rVV10": 5.06, "rev-vdW-DF2": 4.9}, "charge_with_the_Fermi_level_at_mid_gap": {"HSE06": "0", "screened hybrid": "0", "r²SCAN+rVV10": "0", "rev-vdW-DF2": "0"}, "charges_stable_within_the_gap": {"HSE06": [1, 0, -1], "screened hybrid": [1, 0, -1]}, "charge_transition_levels": [{"transition": "(+1/0)", "from_the_vacuum_eV": {"HSE06": -5.02, "screened hybrid": -5.12, "r²SCAN+rVV10": -5.0, "rev-vdW-DF2": -5.09, "r²SCAN+rVV10 with spin–orbit coupling": -4.99}, "above_the_valence_band_eV": {"HSE06": 1.55, "screened hybrid": 2.73, "r²SCAN+rVV10": 1.04, "rev-vdW-DF2": 0.88, "r²SCAN+rVV10 with spin–orbit coupling": 1.05}, "below_the_conduction_band_eV": {"HSE06": 4.12, "screened hybrid": 4.99, "r²SCAN+rVV10": 4.16, "rev-vdW-DF2": 3.48, "r²SCAN+rVV10 with spin–orbit coupling": 4.16}}, {"transition": "(0/-1)", "from_the_vacuum_eV": {"HSE06": -3.11, "screened hybrid": -3.07, "r²SCAN+rVV10": -3.1, "rev-vdW-DF2": -3.46, "r²SCAN+rVV10 with spin–orbit coupling": -3.09}, "above_the_valence_band_eV": {"HSE06": 3.45, "screened hybrid": 4.78, "r²SCAN+rVV10": 2.95, "rev-vdW-DF2": 2.51, "r²SCAN+rVV10 with spin–orbit coupling": 2.95}, "below_the_conduction_band_eV": {"HSE06": 2.21, "screened hybrid": 2.94, "r²SCAN+rVV10": 2.26, "rev-vdW-DF2": 1.85, "r²SCAN+rVV10 with spin–orbit coupling": 2.26}}], "agreement_of_the_methods": "HSE06, r²SCAN+rVV10 and rev-vdW-DF2 agree on the sign of the formation energy from the elements, and span 0.37 eV, or 4% of the largest. HSE06, screened hybrid, r²SCAN+rVV10 and rev-vdW-DF2 agree on its charge at mid-gap. From the vacuum, the 4 functionals' (+1/0) levels span 0.12 eV, or 2% of HSE06's gap. From the vacuum, the 4 functionals' (0/-1) levels span 0.39 eV, or 7% of HSE06's gap.", "states": [{"charge": 1, "method": "HSE06", "net_spin_μB": 0, "structure": "One In lies 0.48 Å along the normal and 0.52 Å sideways from a site of B, with 2 N at 1.98 Å and 2 B at 2.31 Å. A site of N is empty, and around it B–B is 2.91 Å, against 2.50 Å in the perfect sheet. The two sites are 1.44 Å apart. The sheet bends by 1.0 Å across the cell.", "Bader_charges_e": ["In +1.09"], "one_electron_levels_in_the_gap_eV": {"HSE06": ["2.97 (×2): empty, 56% on B, 23% on In, 22% on N", "5.13: empty, 51% on B, 26% on N, 23% on In", "5.39: empty, 74% on B, 24% on N", "5.57: empty, 56% on B, 40% on N"], "r²SCAN+rVV10 with spin–orbit coupling": ["2.19 (×2): empty", "2.27 (×2): empty", "4.50 (×2): empty", "4.61 (×2): empty", "4.91 (×2): empty", "4.99 (×2): empty", "5.10 (×2): empty"]}, "charge_correction_eV": 0.9, "nearest_atoms": ["In 0.00 -0.13 1.27", "B 1.45 1.59 0.77", "B -1.45 1.59 0.77", "N 1.47 -1.43 1.05", "N -1.48 -1.43 1.06", "N -1.27 2.95 0.62", "N 1.27 2.95 0.62", "B 1.30 -2.83 0.79", "B -1.30 -2.83 0.80", "N 2.59 0.78 0.67", "N -2.59 0.78 0.67", "B 2.64 -0.71 0.72", "B -2.64 -0.71 0.73", "B 0.00 3.68 0.57", "N 0.00 -3.51 0.76"]}, {"charge": 0, "method": "HSE06", "net_spin_μB": 1, "structure": "One In lies 1.24 Å along the normal and 0.46 Å sideways from a site of B, with 2 N at 2.07 Å and 2 B at 2.55 Å. A site of N is empty, and around it B–B is 2.42 Å, against 2.50 Å in the perfect sheet. The two sites are 1.44 Å apart. The sheet bends by 0.7 Å across the cell.", "largest_moments_μB": ["In 0.63", "B 0.08", "B 0.08"], "Bader_charges_e": ["In +1.00"], "one_electron_levels_in_the_gap_eV": {"HSE06": ["0.07: up, filled, 86% on N, 11% on B", "0.29: up, filled, 83% on N, 15% on B", "1.46: up, filled, 54% on In, 25% on B, 20% on N", "4.67: up, empty, 58% on B, 21% on N, 20% on In", "5.03: up, empty, 61% on B, 23% on N, 16% on In", "0.11: down, filled, 87% on N, 12% on B", "0.31: down, filled, 82% on N, 15% on B", "3.17: down, empty, 51% on In, 32% on B, 17% on N", "5.11: down, empty, 55% on B, 22% on In, 22% on N", "5.18: down, empty, 64% on B, 23% on N, 13% on In"], "r²SCAN+rVV10 with spin–orbit coupling": ["0.08: filled", "0.13: filled", "0.37 (×2): filled", "1.22: filled", "2.54: empty", "3.98: empty", "4.04: empty", "4.20: empty", "4.43: empty"]}, "nearest_atoms": ["In 0.00 -0.18 1.75", "B -1.21 1.57 0.34", "B 1.21 1.57 0.34", "N 1.42 -1.40 0.89", "N -1.42 -1.40 0.89", "N 2.43 0.80 0.29", "N -2.43 0.80 0.29", "N -1.23 2.98 0.25", "N 1.23 2.98 0.25", "B 2.52 -0.68 0.43", "B -2.52 -0.68 0.43", "B 1.28 -2.79 0.65", "B -1.28 -2.79 0.65", "B 0.00 3.72 0.22", "N 0.00 -3.50 0.66"]}, {"charge": -1, "method": "HSE06", "net_spin_μB": 0, "structure": "One In lies 1.67 Å along the normal and 0.37 Å sideways from a site of B, with 2 N at 2.18 Å. A site of N is empty, and around it B–B is 2.10 Å, against 2.50 Å in the perfect sheet. The two sites are 1.44 Å apart. The sheet bends by 0.6 Å across the cell.", "Bader_charges_e": ["In +0.63"], "one_electron_levels_in_the_gap_eV": {"HSE06": ["0.13: filled, 83% on N, 17% on B", "0.36: filled, 83% on N, 14% on B", "0.86: filled, 82% on N, 16% on B", "1.57: filled, 80% on N, 17% on B", "2.54: filled, 62% on In, 20% on N, 18% on B", "5.16: empty, 58% on B, 22% on In, 20% on N"], "r²SCAN+rVV10 with spin–orbit coupling": ["0.14 (×2): filled", "0.39 (×2): filled", "0.86 (×2): filled", "1.62 (×2): filled", "2.25 (×2): filled", "4.42 (×2): empty"]}, "charge_correction_eV": 0.95, "nearest_atoms": ["In 0.00 -0.23 2.14", "B 1.05 1.57 0.24", "B -1.05 1.57 0.24", "N 1.37 -1.37 0.87", "N -1.37 -1.37 0.88", "N 2.34 0.83 0.21", "N -2.34 0.83 0.21", "B 2.45 -0.64 0.39", "B -2.45 -0.64 0.40", "N -1.22 3.01 0.20", "N 1.21 3.01 0.19", "B 1.27 -2.75 0.63", "B -1.27 -2.75 0.64", "B 0.00 3.76 0.18", "N 0.00 -3.49 0.66"]}], "lowest_neutral_shapes_of_the_search": [{"method": "r²SCAN+rVV10, roughly, in the small cell", "above_the_lowest_eV": 0.0, "net_spin_μB": 1, "structure": "One In lies 1.21 Å along the normal and 0.48 Å sideways from a site of B, with 2 N at 2.07 Å and 2 B at 2.51 Å. A site of N is empty, and around it B–B is 2.48 Å, against 2.50 Å in the perfect sheet. The two sites are 1.44 Å apart. The sheet bends by 0.4 Å across the cell."}, {"method": "r²SCAN+rVV10, roughly, in the small cell", "above_the_lowest_eV": 0.89, "net_spin_μB": 1, "structure": "One In lies 1.83 Å along the normal and 0.30 Å sideways from a site of B, with 2 N at 2.31 Å. A site of N is empty, and around it B–B is 2.13 Å, against 2.50 Å in the perfect sheet. The two sites are 1.44 Å apart. The sheet bends by 0.2 Å across the cell."}], "run_times": ["r²SCAN+rVV10 single point in our DFT code (50 atoms): 9 s on 4 vCPUs (AMD EPYC).", "r²SCAN+rVV10 rough relaxations of the search, up to eight in turn, in our DFT code, 14 runs (49 atoms): 48 to 7,232 s each on 4 vCPUs (AMD EPYC, Intel Xeon).", "relaxations with a learned potential, and not DFT (49 atoms): 7 s on one shared H100.", "relaxations with the learned potential PET-MAD, and not DFT (49 atoms): 95 s on 16 vCPUs (Intel Xeon).", "r²SCAN+rVV10 single point in our DFT code, 5 runs (161 to 162 atoms): 26 to 131 s each on 16 vCPUs (AMD EPYC, Intel Xeon).", "r²SCAN+rVV10 relaxation in our DFT code, 5 runs (161 atoms): 129 to 1,585 s each on 16 vCPUs (AMD EPYC, Intel Xeon).", "HSE06 single point in our DFT code (162 atoms): 16 s on one H200.", "HSE06 relaxation in our DFT code, 8 runs (161 atoms): 12 to 49 s each on one H200.", "HSE06 search for a lower electronic state in our DFT code, 3 runs (161 atoms): 24 to 31 s each on one H200.", "r²SCAN+rVV10 search for a lower electronic state in our DFT code, 3 runs (161 atoms): 73 to 243 s each on 16 vCPUs (AMD EPYC, Intel Xeon).", "screened hybrid single point in our DFT code (162 atoms): 33 s on one H200.", "screened hybrid single point with a search for a lower electronic state in our DFT code, 3 runs (161 atoms): 33 to 73 s each on one H200.", "rev-vdW-DF2 single point in our DFT code (162 atoms): 27 s on 16 vCPUs (AMD EPYC).", "rev-vdW-DF2 relaxation with a search for a lower electronic state in our DFT code, 3 runs (161 atoms): 62 to 238 s each on 16 vCPUs (AMD EPYC, Intel Xeon).", "r²SCAN+rVV10 spin–orbit single point in our DFT code (162 atoms): 14 s on one H200.", "r²SCAN+rVV10 spin–orbit single point with a search for a lower electronic state in our DFT code, 3 runs (161 atoms): 10 to 20 s each on one H200."]}